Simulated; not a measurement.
{"property": "binding of a point defect to a dislocation", "host": "GaAs", "host_structure": "zinc-blende", "dislocation": "Frank partial of vacancy type", "burgers_vector": "1/3⟨111⟩, 3.27 Å long", "line": "⟨110⟩", "fault_plane": "{111}", "core": "Ga core", "form": "a bonding that the learned potential proposed, split or spread over 8 Å", "defect": "Ge in place of As", "series": ["Substitutes for As, and its vacancy, at the Frank partial of vacancy type (Ga core) in GaAs, by defect", "Ge in place of As at the dislocations of GaAs, by dislocation"], "definition": "The defect's energy in the perfect crystal less that at its best place found at the core, each over the same cell without it, so that a positive value means attraction. The defect is defined by the atoms added and removed, and may take any shape. The main value has the Fermi level at the middle of each method's own gap, and on each side the charge that HSE06 makes stable there, among those found. The cores' own bands keep their filling.", "cell": "A periodic cell of 616 atoms, 16.0 Å long along the line, has two straight dislocations of opposite sign, joined by a ribbon of intrinsic stacking fault. Each lies 18 Å from the nearest other, and the cell was strained to cancel its mean stress, except along the line. The two cores are chemically unlike, and can carry opposite charges, which shifts each one's electrostatic potential. One dislocation takes the defect.", "method": "Plane-wave PAW DFT in our DFT code, at 0 K, with no vibrations or spin–orbit coupling. Every run has a cutoff of 330 eV (the middle of its fade, and below the program's default for many elements), with our DFT code's larger frozen core for As, and Gaussian smearing of 0.01 eV. r²SCAN relaxed the structures, at its own lattice. The values in HSE06 and a dielectric-dependent r²SCAN hybrid (8.6% exact exchange, which is 1/ε∞ in r²SCAN) are single points on those. Each supercell's energy follows our DFT code's search for lower electronic states, magnetic ones included. The reference is a perfect supercell of 576 atoms with the same length along the line. Forces are under 0.02 eV/Å, at the k-point (¼, ¼, ¼). Charged cells have Kumagai and Oba's correction, with r²SCAN's static permittivity (a mean of 13.7), and the two cells are aligned by the potential at the atoms farthest from the cores. A charge counts only where our own test finds its carriers bound to the defect, and not spread through the cell or along a core. A carrier that only a hybrid's own relaxation would trap is missed.", "search": "At the core the learned potential PET-MAD made 61 relaxations, from unlike sites and from random leaps. At each charge of the main search another learned potential relaxed 41 starts. DFT relaxed 22 structures: the lowest of those and some sites picked for their strain or bonding, and at other charges its own lowest and some with a bond opened. The perfect crystal was searched likewise, with 3 in DFT.", "known_errors": "This kind of calculation missed its small check against measurements. In Si, r²SCAN binds neutral O 44% and neutral B 90% more strongly than measured, and neutral Au 53% more weakly, though measurements average over sites. A weaker check of sites, mostly against images of nitride alloys, passed with 9 of 10: in eight cases in GaN, AlN and diamond (four from one experiment) r²SCAN puts the solute on the observed side of the core, as its size alone would, and in GaN it picks the dislocation that gathers more Al, but not the one that gathers more Mg. Binding energies in other hosts, and the charge levels, are unchecked. In 15 repeats, a cell with 1.8 times the atoms changed r²SCAN's binding by 0.025 eV (3%) on average, and by up to 0.08 eV (20%) for a charged dopant in GaAs. In 5, a longer line changed it by 0.016 eV (1%) on average. In 29 random cases, two searches from different seeds, one twice as wide and neither with exchanges of atoms, gave main values within 0.05 eV in 25. For a vacancy and an interstitial in SiC they differed by 0.6 and 0.7 eV (19 and 66%). In 6 cases the energy at some charge differed by over 0.1 eV, so the other charges and the levels are less sure. On 67 bindings in 14 semiconductors, r²SCAN in VASP differed by 0.024 eV (2%) on average, and at most by 0.18 eV (43%), for Cu in InP. That leaves out five in which VASP ended in another spin state, and those in which it gave no value. In 58 tests of r²SCAN, PBEsol and RPBE on small cells, these settings gave forces within 0.5% of those at 600 eV with the default cores.", "doubts": ["A charged defect's binding here includes the electrostatic potential of a charged line, which depends on the distance to the other core, and in a real crystal on its screening."], "charge": {"at_the_core": -1, "in_the_perfect_crystal": -1}, "binding_energy_eV": {"r²SCAN": 0.34, "HSE06": 0.38, "dielectric-dependent r²SCAN hybrid": 0.36}, "agreement": "All find attraction. They span 0.04 eV, or 11% of their mean size.", "by_charge": {"+3": {"r²SCAN at the core": "leaves holes in a band", "r²SCAN in the perfect crystal": "not calculated"}, "+1": {"r²SCAN at the core": "5 Ga at 2.42–2.59 Å, 0.0 μB", "r²SCAN in the perfect crystal": "leaves holes in a band"}, "0": {"r²SCAN at the core": "5 Ga at 2.42–2.58 Å, 1.0 μB", "r²SCAN in the perfect crystal": "leaves holes in a band"}, "−1": {"r²SCAN at the core": "4 Ga at 2.47–2.54 Å, 0.0 μB", "r²SCAN in the perfect crystal": "4 Ga at 2.40 Å, 0.0 μB", "binding_eV": {"r²SCAN": 0.34, "HSE06": 0.38}}}, "charge_levels": {"about": "Transitions between the charges that count, in eV above the perfect crystal's valence edge, so with no shallow, hydrogen-like ones. HSE06 has only the charges that r²SCAN makes stable, or nearly so, in or near its gap, at the core or in the crystal. The core's are given only within the window in which the clean core stays neutral, as judged by the clean array's bands and by opening a bond to trap two carriers.", "r²SCAN": {"crystal's_gap": 0.96, "in_the_perfect_crystal": "none found", "window": [0.09, 0.85], "at_the_core": "none found", "binding_eV_with_the_Fermi_level_at_the_window's_ends": [0.35, 0.34]}, "HSE06": {"crystal's_gap": 1.36, "in_the_perfect_crystal": "none found", "window": [0.1, 1.22], "at_the_core": {"+1/0": 0.19, "0/−1": 0.2}, "binding_eV_with_the_Fermi_level_at_the_window's_ends": [0.57, 0.38]}}, "by_place": {"about": "r²SCAN's binding at each unlike place that it relaxed, with the charge −1 there and in the perfect crystal.", "columns": ["x from the core's middle (Å)", "y", "the clean site's volume (% over the crystal's)", "nearest atoms", "binding (eV)"], "rows": [[5.3, 1.1, 14.7, "4 Ga at 2.47–2.54 Å", 0.34], [5.4, 1.1, 12.3, "4 Ga at 2.45–2.52 Å", 0.29], [-1.0, -0.5, -3.0, "5 Ga at 2.42–2.57 Å", 0.18], [-1.0, -0.5, -7.1, "5 Ga at 2.41–2.57 Å", 0.17], [14.7, -5.6, 0.1, "4 Ga at 2.40 Å", 0.06, "between the dislocations"]]}, "structures_in_r²SCAN": {"about": "Of the main states. Atoms are given in Å from the guest, with z along the line, and at the core y normal to {111}. The crystal's nearest neighbours are 2.45 Å apart. A Löwdin charge depends on its basis, and suits only a comparison of the two places.", "clean_core": {"period_ang": 8.02, "in_8.02_ang_of_line": {"rings_of_3_4_5_or_7_atoms": {"4": 2, "5": 7, "7": 6}, "atoms_without_their_four_usual_neighbours": {"As bonded to 5 Ga": 2, "Ga bonded to 3 As and 1 Ga": 6}}, "shortest_and_longest_bonds_ang": {"Ga–As": [2.38, 2.72], "Ga–Ga": [2.4, 2.47]}, "least_and_greatest_bond_angle_deg": [75, 157]}, "at_the_core": {"ang_from_the_core's_middle": 5.4, "side": "away from the extra half-plane (stretched)", "clean_site's_Voronoi_volume_percent_over_the_crystal's": 14.7, "clean_site's_neighbours": {"Ga": 4}, "electron's_potential_energy_at_the_clean_site_over_the_far_atoms'_eV": -0.18, "nearest_atoms": "4 Ga at 2.47–2.54 Å", "ang_off_its_site": 0.01, "host_atoms_that_moved_over_0.3_bonds": 0, "Lowdin_charge_e": -0.14, "moment_added_to_the_cell_muB": 0.0, "charge_correction_eV": 0.04, "atoms": ["Ge 0.00 0.00 0.00", "Ga 1.27 0.80 1.95", "Ga 1.27 0.80 -1.95", "Ga -2.13 1.27 -0.01", "Ga -0.02 -2.54 0.01", "As 0.08 -0.02 4.01", "As 0.07 -0.02 -4.01", "As 1.21 -3.43 -1.97", "As -3.54 0.83 1.99", "As 1.21 -3.43 1.99", "As -3.54 0.83 -2.01", "As 3.65 -0.04 -2.00", "As 3.65 -0.04 2.02", "As 1.56 3.35 2.00", "As 1.56 3.35 -2.02", "As -1.91 3.78 -0.02", "Ga 0.48 4.33 -0.02"]}, "in_the_perfect_crystal": {"nearest_atoms": "4 Ga at 2.40 Å", "ang_off_its_site": 0.0, "host_atoms_that_moved_over_0.3_bonds": 0, "Lowdin_charge_e": -0.16, "moment_added_to_the_cell_muB": 0.0, "charge_correction_eV": 0.05, "atoms": ["Ge 0.00 0.00 0.00", "Ga -1.13 0.80 1.96", "Ga -1.13 0.80 -1.96", "Ga 2.26 0.80 0.00", "Ga 0.00 -2.40 0.00", "As -0.01 0.01 4.01", "As -0.01 0.01 -4.01", "As 1.15 -3.28 2.00", "As 2.33 3.27 0.00", "As 3.48 0.01 2.00", "As -2.31 -3.28 0.00", "As -3.47 0.01 -2.02", "As -3.47 0.01 2.01", "As -1.16 3.27 2.01", "As 3.48 0.01 -2.00", "As -1.16 3.27 -2.02", "As 1.15 -3.28 -2.00"]}}, "run_times": ["r²SCAN relaxation of the host alone in the dipole's cell, with a search for lower electronic states, in our DFT code (616 atoms): 56 s on one H200.", "a search of a defect's sites and shapes, with the learned potential PET-MAD, 2 runs (576 to 616 atoms): 208 to 234 s each on 16 vCPUs (AMD EPYC, Intel Xeon).", "r²SCAN relaxation of the defect in the dipole's cell, with a search for lower electronic states, in our DFT code, 22 runs (616 atoms): 54 to 163 s each on one H100.", "relaxations with a learned potential, and not DFT, 7 runs (576 to 616 atoms): 3 to 5 s each on one shared H100.", "r²SCAN relaxation of the host after the guest has left, in the dipole's cell, with a search for lower electronic states, in our DFT code (616 atoms): 61 s on one H100.", "HSE06 single point of the defect in the dipole's cell, with a search for lower electronic states, in our DFT code, 3 runs (616 atoms): 120 to 137 s each on one H100.", "HSE06 single point of the host alone in the dipole's cell, with a search for lower electronic states, in our DFT code (616 atoms): 108 s on one H200.", "r²SCAN relaxation of carriers that the clean core traps, in the dipole's cell, with a search for lower electronic states, in our DFT code, 2 runs (616 atoms): 59 to 102 s each on one H200.", "HSE06 single point of carriers that the clean core traps, in the dipole's cell, with a search for lower electronic states, in our DFT code (616 atoms): 102 s on one H200.", "dielectric-dependent r²SCAN hybrid single point of the defect in the dipole's cell, with a search for lower electronic states, in our DFT code (616 atoms): 158 s on one H100.", "dielectric-dependent r²SCAN hybrid single point of the host alone in the dipole's cell, with a search for lower electronic states, in our DFT code (616 atoms): 134 s on one H200.", "r²SCAN relaxation of the host alone in the perfect supercell, with a search for lower electronic states, in our DFT code (576 atoms): 41 s on one H100.", "r²SCAN relaxation of the defect in the perfect supercell, with a search for lower electronic states, in our DFT code, 3 runs (576 atoms): 55 to 102 s each on one H100.", "HSE06 single point of the defect in the perfect supercell, with a search for lower electronic states, in our DFT code (576 atoms): 100 s on one H100.", "HSE06 single point of the host alone in the perfect supercell, with a search for lower electronic states, in our DFT code (576 atoms): 87 s on one H200.", "dielectric-dependent r²SCAN hybrid single point of the defect in the perfect supercell, with a search for lower electronic states, in our DFT code (576 atoms): 126 s on one H100.", "dielectric-dependent r²SCAN hybrid single point of the host alone in the perfect supercell, with a search for lower electronic states, in our DFT code (576 atoms): 114 s on one H200."]}